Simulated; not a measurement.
{"formula": "Li2MnSnS4", "space_group": "Pc", "property": "Bader charges", "method": {"name": "r²SCAN, with Bader's analysis of the density", "program": "our DFT code", "known_error": "In our tests on over 100 crystals, our DFT code's and VASP's mean charges of an element differed by 0.01 e in the median, and by about 0.3 e at most, in perchlorates, where our DFT code's match a calculation with all the electrons."}, "notes": ["A Bader charge is not an oxidation state: in a salt it's usually smaller, and in an alloy it also counts how the atoms share the space.", "Our own script averages the atoms' charges, and gives any maximum of the density on a bond between two like atoms of a non-metal or metalloid to those atoms.", "The values leave out spin–orbit coupling.", "The remaining notes are on the crystal's structure and ground state.", "r²SCAN can choose the wrong magnetic order, or give one to a crystal that really has none."], "caution": "The crystal's structure or ground state is in some doubt; see the notes after the results.", "structure": {"cell": {"a": 6.451, "b": 6.847, "c": 10.274, "beta": 128.74}, "sites": [["Li", "2a", 0, 0.1607, 0], ["Li", "2a", 0.2514, 0.332, 0.7531], ["Mn", "2a", 0.7458, 0.3294, 0.2491], ["Sn", "2a", 0.4971, 0.1702, 0.5012], ["S", "2a", 0.1221, 0.1771, 0.4997], ["S", "2a", 0.3752, 0.3303, 0.2537], ["S", "2a", 0.6216, 0.1611, 1.0027], ["S", "2a", 0.8648, 0.3363, 0.7467]], "relaxed_in": "r²SCAN", "starting_structure": "a calculated one from the Materials Project"}, "values": {"mean_charges_e": {"Li": 0.89, "Mn": 1.24, "Sn": 1.62, "S": -1.16}, "mean_basin_volumes_Å3": {"Li": 3.7, "Mn": 14.3, "Sn": 18.3, "S": 34.2}}, "ground_state": {"method": "r²SCAN", "program": "our DFT code", "energy_above_hull_meV_per_atom": 0, "magnetic_order": "antiferromagnetic"}, "notes_on_the_results": {"notes": ["The remaining notes are on the crystal's structure and ground state.", "Without a U, the gap in r²SCAN of a compound with moments on an open d shell can be several times too narrow."]}, "run_times": {"this_property": ["Our DFT code, r²SCAN single point with Bader charges (32 atoms, 60 k-points, spin-polarised): 67 s on 16 vCPUs (AMD EPYC)."]}}